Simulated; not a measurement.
{"formula": "Ti2TaB", "space_group": "Cmcm", "property": "electric field gradients and quadrupole couplings", "method": {"name": "r²SCAN", "program": "dft", "known_error": "In our tests on 74 crystals, 83 quadrupole couplings of various elements lay typically 10% from the measured ones, and within 25% four times in five, though small ones can be far off."}, "notes": ["The gradients are for atoms at rest. Vzz is the tensor's principal value of largest size. A coupling is the size of eQVzz/h, for the isotope's tabulated quadrupole moment Q (Stone, IAEA, INDC(NDS)-0833, 2021).", "Spin–orbit coupling is left out, which can move the gradients at and beside Ta. In our tests it moved some heavy elements' by next to nothing, and Bi's in Bi₂Se₃ by over half."], "caution": "Some of these results are doubtful; see the notes after them.", "structure": {"cell": {"a": 3.23, "b": 9.506, "c": 7.388}, "sites": [["Ti", "8f", 0, 0.1425, 0.0532], ["Ta", "4c", 0, 0.4265, 0.25], ["B", "4c", 0, 0.7395, 0.25]], "relaxed_in": "r²SCAN", "starting_structure": "a calculated one from the Alexandria database"}, "values": {"sites": {"Ti": {"Vzz_1e21_V_per_m2": -1.27, "asymmetry": 0.16, "isotope": "49Ti", "quadrupole_coupling_size_MHz": 7.56, "highest_NQR_line_MHz": 1.62}, "Ta": {"Vzz_1e21_V_per_m2": 24.0, "asymmetry": 0.97, "isotope": "181Ta", "quadrupole_coupling_size_MHz": 1836, "highest_NQR_line_MHz": 354}, "B": {"Vzz_1e21_V_per_m2": 0.32, "asymmetry": 0.82, "Vzz_axis": "along b", "isotope": "11B", "quadrupole_coupling_size_MHz": 0.312, "highest_NQR_line_MHz": 0.173}}}, "ground_state": {"method": "r²SCAN", "program": "dft", "energy_above_hull_meV_per_atom": 90, "magnetic_order": "none"}, "notes_on_the_results": {"notes": ["By Löwdin's projections, B's p orbital along the axis of Vzz holds 0.99 electrons, and the two across it 0.97 each on average. These counts move charge from anions to cations, so they compare only between sites with like neighbours, and to about 0.03 electron. In our tests an imbalance of under 0.2 electron followed the gradient poorly.", "At Ti and Ta, a coarser mesh of k-points may change the gradient by up to a quarter, or by 0.04 × 10²¹ V/m² where it is small.", "Where the asymmetry is near 1, Vzz's sign and axis say little."]}, "run_times": {"this_property": ["r²SCAN single point with electric field gradients, 2 runs (8 atoms): 16 s (1,600 k-points) and 21 s (3,456 k-points) on 16 vCPUs.", "r²SCAN single point (8 atoms, 800 k-points): 40 s on 4 vCPUs (Intel Xeon).", "Together these used 13 vCPU-minutes."]}}